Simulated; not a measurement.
{"formula": "Tb2S3", "space_group": "Pnma", "property": "relaxed structure and formation energy", "method": {"name": "r²SCAN", "program": "our DFT code", "known_error": "On compounds of trivalent lanthanides with 4f in the core in our tests, it missed measured volumes by 1.5% and five formation enthalpies by 0.1 eV per atom on average. Its competing phases and elements may have used any of our builds. Put on one zero, their energies agreed within 0.13 meV per atom in nine of ten, but about one magnetic run in fifty ended in another state."}, "notes": ["A learned potential took the relaxation's first steps, and DFT finished it. No distortion of lower symmetry was looked for, except any that an order of spins or orbitals brings, so the crystal may be unstable against one.", "The hull is built from a list of measured and predicted phases of these elements, in the same method. Most of those were relaxed by a learned potential and then loosely by DFT, which in a few left the potential's cell as it was.", "A label such as Tb1 counts that element's sites, in the structure's order.", "The formation energy is relative to hcp Tb (taken without spin, though weak 5d moments would lower that metal by about 20 meV per atom in r²SCAN with 4f frozen) and orthorhombic S₈.", "The relaxed crystal is itself among the listed phases, one from the Materials Project.", "Tb is calculated as trivalent, with its 4f electrons held in the core, so their moment and levels are left out. Its PAW file is pslibrary's, regenerated with an added f projector that was set by agreement with VASP.", "Holding 4f in the core leaves false steps in formation energy from one lanthanide to the next. The energy above the hull mostly cancels these steps. A frozen 4f shell overstates the lanthanides' contraction. In our r²SCAN tests against measured cells, insulators' volumes were typically 2% too large with Pr or Nd and 1 to 2% too small with Dy to Tm, against 0.5% too large with Y, La or Lu."], "values": {"formation_energy_eV_per_atom": -2.405, "energy_above_hull_meV_per_atom": 5, "band_gap_eV": 1.04, "gap_is_direct": false, "least_direct_gap_eV": 1.06, "density_g_per_cm3": 6.32, "volume_Å3_per_atom": 21.77, "magnetic_order_without_4f_moments": "none", "dimensions_of_bonding": 3, "is_polar": false, "nearest_neighbours_Å": {"Tb–S": 2.73}, "neighbours": {"Tb1": "8 S at 2.74 to 3.09 Å", "Tb2": "7 S at 2.73 to 2.91 Å", "S1": "5 Tb at 2.73 to 3.09 Å", "S2": "5 Tb (2 at 2.74, 1 at 2.81 and 2 at 2.90 Å)", "S3": "5 Tb (2 at 2.78, 2 at 2.86 and 1 at 2.88 Å)"}, "shortest_distances_of_other_pairs_Å": {"Tb–Tb": 3.88}, "lowest_mixture_of_other_formulas": [{"formula": "Tb15S22", "space_group": "C2/m", "share_of_atoms": 0.925, "formation_energy_eV_per_atom": -2.401, "structure_is_by_analogy": true}, {"formula": "TbS2", "space_group": "P2_1/c", "share_of_atoms": 0.075, "formation_energy_eV_per_atom": -2.016, "structure_is_from": "the Materials Project"}], "energy_above_that_mixture_meV_per_atom": -33}, "measured": ["The measured magnetic order is antiferromagnetic, by neutron diffraction, at low temperature (quoted by the paper “Successive weak-ferromagnetic transitions in α-Sm₂S₃”). The calculation holds the 4f electrons of Tb in the core, and so leaves out their moments.", "The measured Néel temperature is 12.5 K, the upper of two transitions (quoted by the paper “Successive weak-ferromagnetic transitions in α-Sm₂S₃”). The calculation holds the 4f electrons of Tb in the core, and so leaves out their moments.", "A real order can be non-collinear, or repeat over a longer distance than any of the few arrangements that are calculated.", "Measured: density 6.35 g/cm³ (type A, calculated (X-ray) density).", "Measured: density 6.35 g/cm³ (orthorhombic)."], "structure": {"cell": {"a": 7.329, "b": 3.901, "c": 15.232}, "sites": [["Tb", "4c", 0.1406, 0.25, 0.2046], ["Tb", "4c", 0.2659, 0.25, 0.9572], ["S", "4c", 0.0102, 0.25, 0.3924], ["S", "4c", 0.1508, 0.25, 0.7815], ["S", "4c", 0.3763, 0.25, 0.5677]], "relaxed_in": "r²SCAN", "before_relaxation": {"source": "a calculated one from the Materials Project", "space_group": "Pnma", "cell": {"a": 7.328, "b": 3.9, "c": 15.221}, "sites": [["Tb", "4c", 0.1422, 0.25, 0.2043], ["Tb", "4c", 0.2663, 0.25, 0.9568], ["S", "4c", 0.0104, 0.25, 0.3922], ["S", "4c", 0.1499, 0.25, 0.7816], ["S", "4c", 0.3758, 0.25, 0.5674]]}}, "notes_on_the_results": {"notes": ["Through its 8 S, Tb1 shares faces with 5 Tb, edges with 4 Tb, and corners with 9 Tb. Through its 7 S, Tb2 shares a face with 1 Tb, edges with 10 Tb, and corners with 5 Tb.", "The crystal lies 5 meV per atom above another structure of this formula, one from the Materials Project in space group Pnma too but with its atoms arranged differently. That structure has a formation energy of −2.410 eV per atom and 21.8 Å³ per atom, and is listed with 20 atoms in its primitive cell. On its own mesh of k-points, that structure's gap is 0.9 eV in r²SCAN (a full calculation, which looks between those k-points, may find it up to 1 eV narrower, or closed).", "No moments survive from a start with parallel spins.", "The band gap is indirect, from a point near k = (0.42, 0, 0) to Γ. The least direct gap lies at Γ. Here k is in the reciprocal axes of the conventional cell.", "At its size, the gap in r²SCAN is typically 20 to 40% too narrow, by our tests, and can be under half the real one."]}, "run_times": {"relaxation_and_ground_state": ["The learned potential PET-OMat, first guess at the structure, which DFT may not use (20 atoms): 13 s on 4 vCPUs (AMD EPYC).", "Our DFT code, r²SCAN single point, 2 runs (20 atoms): 22 s (100 k-points) and 28 s (24 k-points, spin-polarised) on 4 vCPUs (AMD EPYC).", "Our DFT code, r²SCAN relaxation (20 atoms, 24 k-points, 6 steps): 13 s on 16 vCPUs (AMD EPYC).", "Our DFT code, r²SCAN single point with band energies (20 atoms, 24 k-points, bands at 45 k-points): 13 s on 16 vCPUs (AMD EPYC).", "Our DFT code, r²SCAN single point with band energies, 2 runs (20 atoms, 24 k-points): 20 s (bands at 14 k-points) and 22 s (bands at 7 k-points) on 4 vCPUs (AMD EPYC).", "Together these used 14 vCPU-minutes."]}}